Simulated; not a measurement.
{"formula": "UGa2", "space_group": "P6/mmm", "property": "magnetic ground state among collinear orders", "method": {"name": "r²SCAN", "program": "dft", "known_error": "On compounds of Ce, Yb and the actinides in our tests, it told rightly whether a magnet has a net moment or is an antiferromagnet in 29 of 41, and gave moments to 30 of 43 that have no magnetic order."}, "notes": ["The moments are spins alone, and a site's is that within a sphere whose radius is about 0.4 of its atom's shortest bond.", "The values with spin–orbit coupling rest on a further run, with no atom moved and the spins started along c. All the others leave it out.", "A partly filled 5f shell has several states in r²SCAN, and a calculation can end in one that is up to 0.1 eV per atom above the lowest, with another gap and another ranking of the magnetic orders. In our tests, r²SCAN's volumes for metals with moments on uranium ran from 4% too small to 7% too large.", "The moments on uranium are the spins alone, without the orbital moment, which opposes the spin and is usually as large or larger. The real moments on uranium, and their order, may be quite different, and in many such metals they vanish.", "The fillings of the 5f orbitals in these states weren't compared, so some of the difference between them may not be a coupling of the spins.", "DFT can miss strong correlation in the 5f bands of uranium, so the real states at the Fermi level may be quite different.", "r²SCAN can give a metal moments that are too large, or that the real one lacks, and can choose the wrong order."], "caution": "Some of these results are doubtful; see the notes after them.", "structure": {"cell": {"a": 4.241, "c": 4.1}, "sites": [["U", "1a", 0, 0, 0], ["Ga", "2d", "1/3", "2/3", 0.5]], "relaxed_in": "r²SCAN", "starting_structure": "a measured one from the Crystallography Open Database"}, "values": {"magnetic_order": "antiferromagnetic", "kind_of_order_is_decided_in_this_method": true, "net_moment_μB_per_formula_unit": 0.0, "site_moments_μB": {"U": [2.56, -2.56]}, "with_spin_orbit": {"sizes_of_spin_moments_μB": {"U": 2.38}}, "without_it_on_the_same_k_points": {"sizes_of_spin_moments_μB": {"U": 2.56}}, "list_of_orders_from_another_structure_or_filling": [{"order": "the ground state's order (spins opposed in none of the U–U pairs at 4.16 Å, 2/3 at 4.20 Å and 1/3 at 7.27 Å)", "energy_meV_per_magnetic_atom": -223}, {"order": "spins opposed in none of the U–U pairs at 4.16 Å, 2/3 at 4.20 Å and 2/3 at 7.27 Å", "energy_meV_per_magnetic_atom": -204}, {"order": "spins opposed in all of the U–U pairs at 4.16 Å, 2/3 at 4.20 Å and 2/3 at 7.27 Å", "energy_meV_per_magnetic_atom": -185}, {"order": "spins opposed in all of the U–U pairs at 4.16 Å, 2/3 at 4.20 Å and 1/3 at 7.27 Å", "energy_meV_per_magnetic_atom": -163}, {"order": "parallel spins", "energy_meV_per_magnetic_atom": 0}]}, "measured": ["The measured magnetic order is ferromagnetic, at 4.2 K, by magnetisation measurements, on a single crystal (Kolomiets et al., arXiv:1502.04948, 2015).", "The measured ordered moment of its U atoms is 3 ± 0.2 μB, by neutron diffraction, on a powder (quoted by Kolomiets et al., arXiv:1502.04948, 2015). In U the orbital moment opposes the spin and is often the larger, so the measured moment can't be compared with a calculated spin, and any nearness of the two is chance.", "A real order can be non-collinear, or repeat over a longer distance than any of the few arrangements that are calculated.", "An ordered moment that is measured by neutrons includes the orbital part, and in an antiferromagnet is lowered by zero-point fluctuations of the spins, while a calculated one is the spin within a sphere.", "Measured: saturation moment per atom 1.023 μB (4.2 K, saturation magnetization along the easy a axis).", "Measured: saturation moment per atom 0.98 μB (single crystal, 2 K, SQUID magnetometry).", "Measured: saturation moment per atom 0.9033 μB (4.2 K, spontaneous magnetization)."], "ground_state": {"method": "r²SCAN", "program": "dft", "energy_above_hull_meV_per_atom": 0}, "notes_on_the_results": {"notes": ["By their coarse meshes of k-points, the list's energies can be several meV off.", "The runs in the list of orders had another structure, spin state or filling of the orbitals than the ground state, so their energies don't measure the coupling of its spins.", "Spins are parallel out to 4.10 Å, and opposed in 2/3 of the U–U pairs at 4.24 Å and in 2/3 at 5.90 Å. The spins form (110) layers 2.1 Å apart, two up and two down.", "This is the lowest state found from seven collinear starts. The list's distances and energies, per U, are from rougher runs with fewer k-points, on the structure to which parallel spins first relaxed. With the two compared states relaxed and with the full k-points, this state lies 93 meV per U below parallel spins. The list leaves out further states, from −81 up.", "Parallel spins gain 144 meV per U by a distortion that changes the crystal's symmetry, to which an opposed order led, and the comparison allows for that. Much of that gain may come from another filling of the f orbitals, and not from the atoms' moves.", "In its magnetic order, a distortion strains the crystal by up to 0.9% and shifts atoms by up to 0.01 Å, which is averaged out in the structure that is given."]}}